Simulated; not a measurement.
{"title": "SiH₃CH₃(g) → SiH₂CH₃* + H*, at two bonded surface atoms (bare Si and bare Ge) on otherwise H-covered Si(110)", "sort": "dissociative adsorption", "process": "epitaxy on Si from the vapour, or its doping, pretreatment or contamination", "equation": "SiH₃CH₃(g) → SiH₂CH₃* + H*", "surface": "H-covered Si(110): unreconstructed. Each dangling bond bears H, except at the reacting site. The site is two bonded surface atoms (Si and Ge), which are bare. What it costs to uncover a site isn't counted. In the equation, * marks a group on the surface.", "molecules": ["methylsilane"], "series": [{"series": "dissociative adsorption, as the site's atoms change (reaction: SiH₃CH₃(g) → SiH₂CH₃* + H*; crystal: Si; face: (110); cover of the other sites: H; site: two bonded surface atoms)", "what_changes": "the site's atoms", "here": "at two bonded surface atoms (bare Si and bare Ge)"}, {"series": "dissociative adsorption, as the face changes (reaction: SiH₃CH₃(g) → SiH₂CH₃* + H*; crystal: Si; cover of the other sites: H; site's atoms: Si and Ge)", "what_changes": "the face", "here": "(110), at two bonded surface atoms (bare Si and bare Ge)"}, {"series": "dissociative adsorption, as the reaction changes (crystal: Si; face: (110); cover of the other sites: H; at two bonded surface atoms (bare Si and bare Ge))", "what_changes": "the reaction", "here": "SiH₃CH₃(g) → SiH₂CH₃* + H*"}], "method": {"slab": "The slab has 5 atomic layers, and was built at the bulk's r²SCAN+rVV10 lattice constants. Its lowest layer is held, as is the underside's ending of H. The top's reconstruction and cover were chosen, and weren't tested against others. For this record DFT relaxed all but the 24 held atoms of the slab's 82 (GeSi₅₉H₂₂), in a periodic cell of 11.53 by 10.87 Å at 90° (1.25 nm²) that is 27.5 Å high.", "dft": "Plane-wave PAW DFT in our DFT code, with a cutoff of 510 eV (around which the plane waves fade out), a 2×2 mesh of k-points shifted from Γ by 0.5 and 0.5 of a step, Gaussian smearing of 0.02 eV and a dipole correction. Each gas is one molecule in a box, at the same cutoff. Structures were converged on r²SCAN+rVV10's own forces, to 0.03 eV/Å unless a doubt says otherwise, by our optimiser, in which a learned potential only chooses the next point. Each energy is then a single point with a search for lower electronic states, magnetic ones included. The values in HSE06-D3(BJ), rev-vdW-DF2 and RPBE are such single points on r²SCAN+rVV10's structures, and not those methods' own minima or saddles. RPBE has no dispersion term, so can put a state that dispersion binds, as it does a large adsorbed molecule, far too high.", "search": "Paths were searched with the potential PET-MAD (PET-MAD-S 1.6, learned from r²SCAN without spin), with D3(BJ) added. From 2 choices of reacting atoms it relaxed 107 poses with the bonds half made, tried to climb from 16 of them to saddles, and drove the bonds from 10 other starts, and found 8 paths, repeats included. The choices were of these sorts: SiH₂CH₃ goes to the Si atom and H to the Ge atom; SiH₂CH₃ goes to the Ge atom and H to the Si atom. 3 of the lowest paths were then tried in DFT. The record gives one that runs downhill from the gas if there is one, and otherwise the lowest, preferring those without side reactions. Each saddle has a negative curvature in DFT, and was followed down on both sides. A lower path, or another reaction altogether, may exist. Any barrier between the gas and the path's start wasn't searched for in DFT.", "clusters": "A value “on a cluster” is the slab's in HSE06-D3(BJ), plus the named method's less HSE06-D3(BJ)'s on CH18GeSi6, which is cut from each structure around the reacting atoms, with H on its 10 cut bonds. A gas is its own cluster. Those runs are our DFT code's, all-electron and scalar-relativistic, with the functionals in x2c-TZVPPall with added diffuse functions, and with no counterpoise correction. CCSD(T) is on restricted Hartree–Fock orbitals, with a frozen core and frozen natural orbitals, in x2c-TZVPPall, and MP2 adds the step to x2c-QZVPPall with diffuse functions, without extrapolating. Whatever the cluster leaves out, such as most of a molecule's binding by dispersion, stays the hybrid's. As a test of the cut, the change from r²SCAN+rVV10 to HSE06-D3(BJ) in the barrier differs by 0.01 eV between cluster and slab, or 2% of that value.", "zero_point_terms": "They are harmonic, from the vibrations of 16 atoms at and around the reacting bonds, with all the others held. Each is for r²SCAN+rVV10's own states, and needn't suit a method whose value is between others.", "warnings": "The optimiser's points go through the program's interface for dynamics, which can warn of a trajectory's energy whenever the search jumps to an unrelated structure. A real change of electronic state at a given structure shows against its single point, and is then listed as a doubt."}, "known_errors": ["This sort of step missed our check against measurements. Against 3 measured activation energies of hydrides' and HCl's sticking on Si(001) and Ge(001), with zero-point terms added and the lowest of our mechanisms for each, r²SCAN+rVV10 was off by 0.33 eV on average (98% of their mean size), and too low in each. On the same structures the error was 0.26 eV (77%) in HSE06-D3(BJ), 0.21 eV (62%) in rev-vdW-DF2, 0.19 eV (57%) in RPBE. An apparent activation energy of sticking is only a rough measure of the saddle's energy from the gas.", "In 94 random steps of this kind, a second search with two to four times the tries found a path more than 0.1 eV lower, or one with no barrier, in 6, where barriers averaged 1.0 eV. Six slower ones hadn't ended, and neither search can find a mechanism that wasn't among its routes.", "On our structures, mostly of non-metals, VASP's single points repeated 133 of r²SCAN+rVV10's barriers to 0.008 eV on average (1% of their mean size), and 159 reaction energies to 0.012 eV (1%). A finer k-mesh moved such values by under 0.01 eV on average (under 1%), and by 0.17 eV at most.", "Energies are electronic ones, extrapolated to no smearing, with no zero-point, thermal or entropy terms and no spin–orbit coupling. They hold for this slab and coverage, and the slab's size wasn't varied for this case."], "reacting_bonds": {"site_and_mechanism": "SiH₂CH₃ goes to the Ge atom and H to the Si atom", "bonds_to_form": ["Si83–Ge2", "H88–Si5"], "bonds_to_break": ["Si83–H88"]}, "outcome": "One saddle was found on the path.", "values": [{"quantity": "barrier", "definition": "The energy of the saddle less that of the adsorbed complex. The path itself starts 0.03 eV above the latter, and no barrier between those two was calculated.", "eV": {"r²SCAN+rVV10": 0.47, "CCSD(T) on a cluster": 0.6, "HSE06-D3(BJ)": 0.5, "rev-vdW-DF2": 0.54, "RPBE": 0.48, "ωB97M-V on a cluster": 0.6}, "agreement": "The slab's 3 methods with dispersion span 0.07 eV, or 15% of r²SCAN+rVV10's value.", "zero_point_term_to_add_eV": {"r²SCAN+rVV10": -0.02}}, {"quantity": "saddle's energy from the gas", "definition": "The energy of the saddle less that of the reactants apart. It's negative where the saddle lies below the gas's level.", "eV": {"r²SCAN+rVV10": -0.06, "CCSD(T) on a cluster": 0.09, "HSE06-D3(BJ)": -0.13, "rev-vdW-DF2": 0.07, "RPBE": 0.63, "ωB97M-V on a cluster": 0.03}, "agreement": "The slab's 3 methods with dispersion disagree on the sign, and span 0.20 eV. RPBE, without dispersion, has the opposite sign to r²SCAN+rVV10. CCSD(T) on a cluster has the opposite sign to r²SCAN+rVV10.", "zero_point_term_to_add_eV": {"r²SCAN+rVV10": 0.02}}, {"quantity": "reverse barrier", "definition": "The energy of the saddle less that of the path's end.", "eV": {"r²SCAN+rVV10": 2.05, "CCSD(T) on a cluster": 2.28, "HSE06-D3(BJ)": 2.1, "rev-vdW-DF2": 1.89, "RPBE": 1.88, "ωB97M-V on a cluster": 2.22}, "agreement": "The slab's 3 methods with dispersion span 0.21 eV, or 10% of r²SCAN+rVV10's value.", "zero_point_term_to_add_eV": {"r²SCAN+rVV10": -0.04}}, {"quantity": "largest rise", "definition": "Each method's own largest rise from one state to a later one, between the reactants and the products, among the states that it calculated. In r²SCAN+rVV10 it's from the adsorbed complex to the saddle.", "eV": {"r²SCAN+rVV10": 0.47, "CCSD(T) on a cluster": 0.6, "HSE06-D3(BJ)": 0.5, "rev-vdW-DF2": 0.54, "RPBE": 0.63, "ωB97M-V on a cluster": 0.6}, "agreement": "The slab's 3 methods with dispersion span 0.07 eV, or 15% of r²SCAN+rVV10's value.", "zero_point_term_to_add_eV": {"r²SCAN+rVV10": -0.02}}, {"quantity": "adsorption energy", "definition": "The energy of the adsorbed complex less that of the reactants apart. It's negative where the gas binds, before it reacts. Only places near the reacting sites were searched.", "eV": {"r²SCAN+rVV10": -0.53, "CCSD(T) on a cluster": -0.5, "HSE06-D3(BJ)": -0.63, "rev-vdW-DF2": -0.47, "RPBE": 0.14, "ωB97M-V on a cluster": -0.58}, "agreement": "The slab's 3 methods with dispersion agree on the sign, and span 0.16 eV, or 30% of r²SCAN+rVV10's value. RPBE, without dispersion, has the opposite sign to r²SCAN+rVV10.", "zero_point_term_to_add_eV": {"r²SCAN+rVV10": 0.04}}, {"quantity": "reaction energy", "definition": "The energy of the path's end less that of the reactants apart. It's negative where the step releases energy. The product is the minimum in which this path ends, and may not be the lowest.", "eV": {"r²SCAN+rVV10": -2.11, "CCSD(T) on a cluster": -2.19, "HSE06-D3(BJ)": -2.23, "rev-vdW-DF2": -1.82, "RPBE": -1.26, "ωB97M-V on a cluster": -2.19}, "agreement": "The slab's 3 methods with dispersion agree on the sign, and span 0.41 eV, or 19% of r²SCAN+rVV10's value. RPBE, without dispersion, has the same sign as r²SCAN+rVV10.", "zero_point_term_to_add_eV": {"r²SCAN+rVV10": 0.06}}], "rate_constants": {"about": "log₁₀ of rates in s⁻¹ over one saddle at one site, by harmonic transition-state theory. Each takes its method's energies, and r²SCAN+rVV10's quantum vibrations of the atoms that the zero-point terms cover, with those under 50 cm⁻¹ raised to that. The spread is that of the methods with dispersion. It isn't the whole error, since tunnelling, other paths, anharmonic motion and the other atoms' entropy are left out. None is given where a barrier is too low for the theory, or from a molecule that the method binds by under 3kT. They haven't been checked against measurements, and aren't rates of growth or etching.", "tables": [{"of": "From the gas over the saddle. It's for a free site and an ideal gas at 1 Torr, and holds while adsorbed molecules mostly desorb again. None is given where they would mostly fill the site.", "rates": [{"celsius": 400, "log10_per_second": {"r²SCAN+rVV10": 1.4, "CCSD(T) on a cluster": 0.3, "HSE06-D3(BJ)": 1.9, "rev-vdW-DF2": 0.4, "RPBE": -3.7, "ωB97M-V on a cluster": 0.8}, "spread_in_decades": 1.6}, {"celsius": 600, "log10_per_second": {"r²SCAN+rVV10": 1.5, "CCSD(T) on a cluster": 0.6, "HSE06-D3(BJ)": 1.9, "rev-vdW-DF2": 0.7, "RPBE": -2.5, "ωB97M-V on a cluster": 1.0}, "spread_in_decades": 1.3}, {"celsius": 800, "log10_per_second": {"r²SCAN+rVV10": 1.6, "CCSD(T) on a cluster": 0.9, "HSE06-D3(BJ)": 1.9, "rev-vdW-DF2": 1.0, "RPBE": -1.6, "ωB97M-V on a cluster": 1.2}, "spread_in_decades": 1.0}, {"celsius": 1000, "log10_per_second": {"r²SCAN+rVV10": 1.7, "CCSD(T) on a cluster": 1.1, "HSE06-D3(BJ)": 2.0, "rev-vdW-DF2": 1.2, "RPBE": -1.0, "ωB97M-V on a cluster": 1.3}, "spread_in_decades": 0.9}]}, {"of": "From the adsorbed complex over the saddle. The molecule can desorb instead, so this doesn't rank gases by how readily they react.", "rates": [{"celsius": 400, "log10_per_second": {"r²SCAN+rVV10": 9.0, "CCSD(T) on a cluster": 8.1, "HSE06-D3(BJ)": 8.8, "rev-vdW-DF2": 8.5, "RPBE": null, "ωB97M-V on a cluster": 8.0}, "spread_in_decades": 1.0}, {"celsius": 600, "log10_per_second": {"r²SCAN+rVV10": 9.8, "CCSD(T) on a cluster": 9.1, "HSE06-D3(BJ)": 9.6, "rev-vdW-DF2": 9.4, "RPBE": null, "ωB97M-V on a cluster": 9.0}, "spread_in_decades": 0.8}, {"celsius": 800, "log10_per_second": {"r²SCAN+rVV10": 10.3, "CCSD(T) on a cluster": 9.7, "HSE06-D3(BJ)": 10.2, "rev-vdW-DF2": 10.0, "RPBE": null, "ωB97M-V on a cluster": 9.7}, "spread_in_decades": 0.6}, {"celsius": 1000, "log10_per_second": {"r²SCAN+rVV10": 10.6, "CCSD(T) on a cluster": 10.1, "HSE06-D3(BJ)": 10.5, "rev-vdW-DF2": 10.4, "RPBE": null, "ωB97M-V on a cluster": 10.1}, "spread_in_decades": 0.5}]}, {"of": "Backwards from the path's end over the saddle.", "rates": [{"celsius": 400, "log10_per_second": {"r²SCAN+rVV10": -2.1, "CCSD(T) on a cluster": -3.8, "HSE06-D3(BJ)": -2.5, "rev-vdW-DF2": -0.9, "RPBE": -0.8, "ωB97M-V on a cluster": -3.3}, "spread_in_decades": 2.9}, {"celsius": 600, "log10_per_second": {"r²SCAN+rVV10": 1.4, "CCSD(T) on a cluster": 0.1, "HSE06-D3(BJ)": 1.1, "rev-vdW-DF2": 2.3, "RPBE": 2.4, "ωB97M-V on a cluster": 0.4}, "spread_in_decades": 2.2}, {"celsius": 800, "log10_per_second": {"r²SCAN+rVV10": 3.6, "CCSD(T) on a cluster": 2.5, "HSE06-D3(BJ)": 3.3, "rev-vdW-DF2": 4.3, "RPBE": 4.4, "ωB97M-V on a cluster": 2.8}, "spread_in_decades": 1.8}, {"celsius": 1000, "log10_per_second": {"r²SCAN+rVV10": 5.1, "CCSD(T) on a cluster": 4.2, "HSE06-D3(BJ)": 4.9, "rev-vdW-DF2": 5.7, "RPBE": 5.7, "ωB97M-V on a cluster": 4.4}, "spread_in_decades": 1.5}]}]}, "notes": ["HSE06-D3(BJ)'s values, and those on a cluster that build on them, are less sure, since the program warned of the adsorbed complex (dispersion reference change)."], "states": {"about": "All of these are r²SCAN+rVV10's, unless a key names another method. An atom's number is its place in the cell, and a bonded neighbour is any atom within about 1.3 times the sum of the covalent radii, which at a saddle can be a mere contact. Energies count from the surface before the step, with any arriving gas far away. An imaginary wavenumber is from DFT's curvature along a direction that the optimiser's model gave, so its size is a lower limit. Stiff vibrations are the harmonic ones above 1300 cm⁻¹, of the atoms around the reacting bonds alone. Bader's charges are left out where their basins were doubtful, and on a slab with covalent bonds between like atoms, where their signs can mislead. Löwdin's are on another scale, and are too positive by the electrons that their orbitals miss, as their mean shows. A slab's gap and edges are those of the whole thin slab at its k-points, surface states and underside included, so they aren't the material's own. Those points omit Γ, so they can overstate even the slab's gap, and serve only to compare states. Where a molecule has no bound empty level, its LUMO is a state of its box. The dipole is the whole cell's, and is positive where its positive end is on top.", "in_order": [{"state": "the surface before the step", "is": "a minimum", "stiff_vibrations_per_cm": [2132, 2157], "bonded_neighbours_Å": {"Ge2": "Si5 2.35, Si4 2.44, Si14 2.51", "Si5": "Si17 2.33, Si3 2.33, Ge2 2.35"}, "loewdin_charges_e": {"Ge2": -0.17, "Si5": 0.23, "mean of all atoms": 0.04}, "gap_eV": {"r²SCAN+rVV10": 1.13, "HSE06-D3(BJ)": 1.54}, "band_edges_from_the_vacuum_eV": {"r²SCAN+rVV10": {"highest_filled": -5.25, "lowest_empty": -4.12}, "HSE06-D3(BJ)": {"highest_filled": -5.45, "lowest_empty": -3.91}}, "dipole_e_Å": -0.06}, {"state": "the arriving gas", "is": "a molecule of SiCH₆", "lengths_Å": {"Si83–H88": 1.48}, "stiff_vibrations_per_cm": [1457, 1458, 2216, 2217, 2221, 3039, 3117, 3118], "bonded_neighbours_Å": {"Si83": "H90 1.48, H89 1.48, H88 1.48, C84 1.87", "H88": "Si83 1.48"}, "loewdin_charges_e": {"Si83": 0.74, "H88": -0.1, "mean of all atoms": 0.04}, "homo_lumo_gap_eV": {"r²SCAN+rVV10": 8.06, "HSE06-D3(BJ)": 8.33}}, {"state": "the adsorbed complex", "is": "a minimum off the path, the lowest that was found with the gas whole, which may lie at another site", "energy_eV": -0.53, "lengths_Å": {"Si83–H88": 1.48, "H90–Si5": 1.81, "Si83–Si5": 3.06}, "bonded_neighbours_Å": {"Si5": "H90 1.81, Si17 2.34, Si3 2.35, Ge2 2.39", "Si83": "H88 1.48, H89 1.48, H90 1.56, C84 1.85", "H88": "Si83 1.48", "H90": "Si83 1.56, Si5 1.81"}, "loewdin_charges_e": {"Si5": 0.24, "Si83": 0.84, "H88": -0.07, "H90": -0.1, "mean of all atoms": 0.04}, "gap_eV": {"r²SCAN+rVV10": 1.62, "HSE06-D3(BJ)": 2.04}, "dipole_e_Å": 0.39, "other_bonds_since_the_reactants": "Si5–H90 formed"}, {"state": "the path's start", "is": "a minimum", "energy_eV": -0.5, "lengths_Å": {"Si83–Ge2": 3.91, "H88–Si5": 1.83, "Si83–H88": 1.56}}, {"state": "the saddle", "is": "a saddle", "energy_eV": -0.06, "lengths_Å": {"Si83–Ge2": 2.93, "H88–Si5": 1.57, "Si83–H88": 1.84}, "angles_deg": {"H88–Si83–Ge2": 79, "Si83–H88–Si5": 100}, "imaginary_wavenumber_per_cm": 197, "bonded_neighbours_Å": {"Ge2": "Si5 2.42, Si4 2.42, Si14 2.43, Si83 2.93", "Si5": "H88 1.57, Si17 2.36, Si3 2.36, Si83 2.62, Ge2 2.42", "Si83": "H90 1.48, H89 1.49, H88 1.84, C84 1.86, Si5 2.62, Ge2 2.93", "H88": "Si5 1.57, Si83 1.84"}, "loewdin_charges_e": {"Ge2": -0.27, "Si5": 0.15, "Si83": 0.83, "H88": -0.04, "mean of all atoms": 0.04}, "gap_eV": {"r²SCAN+rVV10": 1.61, "HSE06-D3(BJ)": 2.0}, "dipole_e_Å": 0.25}, {"state": "the path's end", "is": "a minimum", "energy_eV": -2.11, "lengths_Å": {"Si83–Ge2": 2.39, "H88–Si5": 1.5, "Si83–H88": 3.79}, "bonded_neighbours_Å": {"Ge2": "Si5 2.38, Si4 2.38, Si83 2.39, Si14 2.39", "Si5": "H88 1.50, Si17 2.34, Si3 2.34, Ge2 2.38", "Si83": "H90 1.48, H89 1.49, C84 1.87, Ge2 2.39", "H88": "Si5 1.50"}, "loewdin_charges_e": {"Ge2": -0.14, "Si5": 0.17, "Si83": 0.63, "H88": -0.06, "mean of all atoms": 0.04}, "gap_eV": {"r²SCAN+rVV10": 2.04, "HSE06-D3(BJ)": 2.48}, "dipole_e_Å": 0.13}]}, "structures": {"about": "Positions in Å of the reacting groups and the atoms that hold them, with the vacuum along +z. The slab is periodic in its plane, so two bonded atoms may be printed a cell apart. The minima and saddles are r²SCAN+rVV10's.", "the path's start": "Ge2 3.77 1.08 15.29; Si3 7.67 1.35 14.83; Si4 1.97 2.67 14.87; Si5 5.61 2.45 14.62; Si14 3.86 0.06 13.05; Si17 5.75 4.10 12.95; Si83 5.85 3.53 17.52; C84 4.15 3.50 18.24; H85 3.59 4.40 17.97; H86 3.60 2.63 17.90; H87 4.24 3.46 19.33; H88 5.76 3.68 15.97; H89 6.64 4.73 17.91; H90 6.62 2.29 17.74", "the saddle": "Ge2 3.76 1.12 15.21; Si3 7.70 1.36 14.83; Si4 1.96 2.70 14.87; Si5 5.65 2.54 14.68; Si14 3.85 0.02 13.04; Si17 5.76 4.12 12.93; Si83 5.50 2.26 17.28; C84 4.06 3.07 18.13; H85 3.85 4.06 17.73; H86 3.16 2.47 18.07; H87 4.34 3.18 19.19; H88 5.71 3.49 15.92; H89 6.77 2.91 17.70; H90 5.69 0.83 17.60", "the path's end": "Ge2 3.85 1.35 14.96; Si3 7.69 1.38 14.87; Si4 1.91 2.73 14.87; Si5 5.79 2.74 14.87; Si14 3.85 -0.02 13.00; Si17 5.77 4.09 12.96; Si83 4.01 0.44 17.16; C84 3.04 1.54 18.32; H85 3.36 2.58 18.22; H86 1.97 1.50 18.11; H87 3.20 1.24 19.36; H88 5.80 3.60 16.09; H89 5.45 0.47 17.53; H90 3.55 -0.96 17.26"}, "run_times": ["relaxations with the learned potential PET-MAD and D3(BJ) (82 atoms): 34 s on 8 vCPUs (AMD EPYC).", "r²SCAN+rVV10 relaxation in our DFT code, with the learned potential PET-MAD choosing the steps, 6 runs (82 to 90 atoms): 39 to 206 s each on 16 vCPUs (AMD EPYC, Intel Xeon).", "r²SCAN+rVV10 single point in our DFT code, with a search for lower electronic states, 9 runs (82 to 90 atoms): 67 to 107 s each on 16 vCPUs (AMD EPYC).", "search for the step's paths with the learned potential PET-MAD and D3(BJ) (90 atoms): 1,303 s on 16 vCPUs (AMD EPYC).", "r²SCAN+rVV10 relaxation of a molecule in our DFT code, with the learned potential PET-MAD choosing the steps (8 atoms): 19 s on 8 vCPUs (AMD EPYC).", "r²SCAN+rVV10 single point of a molecule in our DFT code, with a search for lower electronic states (8 atoms): 18 s on 8 vCPUs (AMD EPYC).", "r²SCAN+rVV10 search for saddles and their ends in our DFT code, with the learned potential PET-MAD choosing the steps (90 atoms): 722 s on 16 vCPUs (AMD EPYC).", "rev-vdW-DF2 single point of a molecule in our DFT code, with a search for lower electronic states (8 atoms): 14 s on 8 vCPUs (AMD EPYC).", "RPBE single point of a molecule in our DFT code, with a search for lower electronic states (8 atoms): 9 s on 8 vCPUs (AMD EPYC).", "HSE06-D3(BJ) single point of a molecule in our DFT code, with a search for lower electronic states (8 atoms): 14 s on 8 vCPUs (AMD EPYC).", "rev-vdW-DF2 single point in our DFT code, with a search for lower electronic states (82 atoms): 81 s on 16 vCPUs (AMD EPYC).", "RPBE single point in our DFT code, with a search for lower electronic states (82 atoms): 46 s on 16 vCPUs (AMD EPYC).", "HSE06-D3(BJ) single point in our DFT code, with a search for lower electronic states (82 atoms): 14 s on one H200.", "rev-vdW-DF2 single points on 3 structures in our DFT code, with a search for lower electronic states (90 atoms): 260 s on 16 vCPUs (AMD EPYC).", "RPBE single points on 3 structures in our DFT code, with a search for lower electronic states (90 atoms): 149 s on 16 vCPUs (AMD EPYC).", "HSE06-D3(BJ) single points on 3 structures in our DFT code, with a search for lower electronic states (90 atoms): 44 s on one H200.", "r²SCAN+rVV10 force constants by finite differences in our DFT code, 4 runs (82 to 90 atoms): 391 to 1,025 s each on 16 vCPUs (AMD EPYC).", "r²SCAN+rVV10 force constants by finite differences in our DFT code (8 atoms): 98 s on 8 vCPUs (AMD EPYC).", "single points of a molecule or a capped cluster in HSE06-D3(BJ), ωB97M-V, r²SCAN+rVV10, in a triple-zeta basis, in our DFT code, 5 runs (8 to 26 atoms): 5 to 93 s each on 8 vCPUs (AMD EPYC, Intel Xeon).", "CCSD(T) of a molecule or a capped cluster in a triple-zeta basis, with MP2 in a quadruple-zeta one, in our DFT code, 4 runs (18 to 26 atoms): 55 to 369 s each on 16 vCPUs (AMD EPYC, Intel Xeon).", "CCSD(T) of a molecule or a capped cluster in a triple-zeta basis, with MP2 in a quadruple-zeta one, in our DFT code (8 atoms): 9 s on 8 vCPUs (AMD EPYC)."]}